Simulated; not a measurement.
{"material": "amorphous Hf₀.₈Pr₀.₂O₁.₆₃N₀.₁₈ on AlGaAs₂", "family": "amorphous insulators on silicon, germanium and other cubic channels", "design": {"channel": "AlGaAs2", "host": "Hf", "guest": "Pr", "share": 0.2, "nitrogen": 0.1}, "what": "one periodic stack of amorphous Hf₀.₈Pr₀.₂O₁.₆₃N₀.₁₈ and AlGaAs₂(001), with two interfaces", "formula": "Al24Ga24Hf36Pr9As40N9O84", "method": "A stack is periodic, with two abrupt interfaces on AlGaAs₂(001), and has no native oxide, interlayer, hydrogen or fixed charge. Both of the channel's faces end in Al and Ga. The insulator has just enough extra anions to take the electrons of the faces' cut bonds. The channel is an unstrained, ordered cell of eight atoms, and not a random alloy. The insulator was melted and quenched between the faces by the learned potential PET-MAD, with every mass set to 25 u, under restraints that keep the channel whole, its back bonds free of anions, the anions apart and the film unpolarised. Then r²SCAN relaxed it for up to about eight steps at one k-point, with the channel's inner planes held, and lined up the two sides by the potentials at their atoms. The insulator's edges are medians over 6 cells of the glass alone, which PET-MAD quenched and r²SCAN relaxed. They are from PBE0 with 1/ε∞ of exact exchange, in one snapshot of PET-MAD's zero-point and 300 K vibrations. The channel's edges are HSE06's at r²SCAN's lattice, with the valence edge raised as spin–orbit coupling raises r²SCAN's. The code is our DFT code, but for the channel's lattice and spin–orbit shift and the glass's ε∞, which are VASP's.", "check_against_measurements": {"summary": "This method failed its check, against internal photoemission from one group on 12 channels and photoemission from seven groups on silicon. Between channels, a change in the insulator's conduction edge over the channel's valence edge was 0.68 eV off (root mean square), where 0.5 was allowed and predicting no change gives 0.70. A change of insulator was 0.69 eV off for electrons, against 0.64, and 0.87 for holes, against 0.92. Without silica, both were about twice as far off as predicting no change. Against internal photoemission, the conduction edges of insulators other than silica lay 0.5 eV too low on silicon, on average, and 0.5 eV too high on germanium. Barriers for holes were 0.7 eV too high on average, and Al₂O₃'s and HfO₂'s on silicon 0.9 to 2.3 eV too high. Nine of the alloy channels weren't compared, SiGe among them. The channel's gap, which the barrier for electrons subtracts, is unchecked, as are the density, the permittivity and the bonds.", "properties": {}}, "known_limit": "Where our DFT code holds a lanthanide's 4f shell in the core, it uses pslibrary's PAW files with an added f projector. That projector was set by agreement with VASP, so a repeat in VASP isn't wholly independent.", "caveats": ["The potential feels no long-range field, and it sets where the ions near the interface end up, and so the interface's dipole. Melting eight pairs again in r²SCAN moved their mean barriers by up to 0.7 eV, and the standard errors leave that out.", "A stack has a gap if r²SCAN gives it over 0.3 eV at its one k-point. The others are averaged in, and the mean is unsound if they are the majority.", "The learned potential treated Pr as La. DFT has Pr with its 4f shell in the core, so the edges leave out any 4f levels.", "By our own rule, a cell is partly crystallised if its cations' strongest Bragg peak is over half a perfect crystal's. Glassy ones have 0.15 to 0.4 of it, and some lie between.", "The hybrid's gaps of these glasses can miss those of real films by about 2 eV either way. Silica's is 9.9 eV against a measured 8.9 (Afanas'ev and Stesmans, 2000)."], "this_stack": {"electron_barrier_ev": 0.99, "hole_barrier_ev": 2.468, "r2scan_gap_at_one_k_point_ev": 2.038}, "mean_of_all_stacks": {"electron_barrier_ev": 1.237, "hole_barrier_ev": 2.22, "percent_with_a_gap": 100.0}, "partly_crystallised": false, "strongest_bragg_peak_of_the_cations": 0.205, "mean_atom_of_the_channel_faces": {"bonds_to_insulator_anions": 2.125, "bonds_to_insulator_cations": 0.062, "bonds_along_the_face": 0.0, "share_with_under_four_bonds": 0.0}, "largest_force_left_ev_angstrom": 0.17, "quench_ps": 14.4, "structure_from_learned_potential": {"lattice_angstrom": [[11.347, 0.0, 0.0], [0.0, 11.347, 0.0], [0.0, 0.0, 30.233]], "sites_fractional": [["Al", 0.0095, 0.9571, 0.4818], ["Ga", 0.2465, 0.2567, 0.4654], ["Al", 0.8859, 0.4599, 0.4973], ["Ga", 0.2541, 0.7477, 0.4618], ["Al", 0.4551, 0.9574, 0.468], ["Ga", 0.7692, 0.2231, 0.4673], ["Al", 0.4596, 0.4716, 0.4641], ["Ga", 0.7818, 0.7613, 0.4664], ["As", 0.1035, 0.379, 0.4283], ["As", 0.3715, 0.1172, 0.4231], ["As", 0.1217, 0.8708, 0.4183], ["As", 0.3679, 0.6111, 0.4151], ["As", 0.6228, 0.3592, 0.4283], ["As", 0.889, 0.0976, 0.4229], ["As", 0.626, 0.8723, 0.425], ["As", 0.8766, 0.5994, 0.428], ["Al", 0.9994, 0.2458, 0.3779], ["Ga", 0.2467, 0.9979, 0.3738], ["Al", 0.9961, 0.739, 0.3764], ["Ga", 0.2333, 0.4842, 0.3751], ["Al", 0.4985, 0.2434, 0.3762], ["Ga", 0.7476, 0.9972, 0.3756], ["Al", 0.5013, 0.7469, 0.3757], ["Ga", 0.7443, 0.4938, 0.3774], ["As", 0.1246, 0.125, 0.3284], ["As", 0.3754, 0.375, 0.3284], ["As", 0.1246, 0.625, 0.3284], ["As", 0.3754, 0.875, 0.3284], ["As", 0.6246, 0.125, 0.3284], ["As", 0.8754, 0.375, 0.3284], ["As", 0.6246, 0.625, 0.3284], ["As", 0.8754, 0.875, 0.3284], ["Al", 0.0, 0.0, 0.2815], ["Ga", 0.25, 0.25, 0.2815], ["Al", 0.0, 0.5, 0.2815], ["Ga", 0.25, 0.75, 0.2815], ["Al", 0.5, 0.0, 0.2815], ["Ga", 0.75, 0.25, 0.2815], ["Al", 0.5, 0.5, 0.2815], ["Ga", 0.75, 0.75, 0.2815], ["As", 0.1246, 0.375, 0.2346], ["As", 0.3754, 0.125, 0.2346], ["As", 0.1246, 0.875, 0.2346], ["As", 0.3754, 0.625, 0.2346], ["As", 0.6246, 0.375, 0.2346], ["As", 0.8754, 0.125, 0.2346], ["As", 0.6246, 0.875, 0.2346], ["As", 0.8754, 0.625, 0.2346], ["Al", 0.0, 0.25, 0.1877], ["Ga", 0.25, 0.0, 0.1877], ["Al", 0.0, 0.75, 0.1877], ["Ga", 0.25, 0.5, 0.1877], ["Al", 0.5, 0.25, 0.1877], ["Ga", 0.75, 0.0, 0.1877], ["Al", 0.5, 0.75, 0.1877], ["Ga", 0.75, 0.5, 0.1877], ["As", 0.1246, 0.125, 0.1407], ["As", 0.3754, 0.375, 0.1407], ["As", 0.1246, 0.625, 0.1407], ["As", 0.3754, 0.875, 0.1407], ["As", 0.6246, 0.125, 0.1407], ["As", 0.8754, 0.375, 0.1407], ["As", 0.6246, 0.625, 0.1407], ["As", 0.8754, 0.875, 0.1407], ["Al", 0.0019, 0.0023, 0.0937], ["Ga", 0.2473, 0.2498, 0.0934], ["Al", 0.0048, 0.5024, 0.0922], ["Ga", 0.2526, 0.7461, 0.0917], ["Al", 0.507, 0.9976, 0.0949], ["Ga", 0.7481, 0.2511, 0.0941], ["Al", 0.5011, 0.5005, 0.0924], ["Ga", 0.7538, 0.7487, 0.0926], ["As", 0.1252, 0.3759, 0.0424], ["As", 0.3821, 0.1244, 0.0513], ["As", 0.1259, 0.8771, 0.0459], ["As", 0.3868, 0.6296, 0.041], ["As", 0.6248, 0.3736, 0.0462], ["As", 0.8858, 0.1384, 0.0478], ["As", 0.643, 0.8885, 0.0447], ["As", 0.8908, 0.6367, 0.0442], ["Al", 0.9615, 0.2905, 0.9951], ["Ga", 0.2711, 0.991, 0.0054], ["Al", 0.0044, 0.7732, 0.9912], ["Ga", 0.2908, 0.4568, 0.9998], ["Al", 0.5037, 0.2357, 0.9993], ["Ga", 0.8015, 0.9927, 0.9991], ["Al", 0.4942, 0.7995, 0.9993], ["Ga", 0.76, 0.5042, 0.0059], ["N", 0.1519, 0.5593, 0.8552], ["O", 0.8648, 0.5118, 0.6222], ["Hf", 0.122, 0.1308, 0.9124], ["O", 0.3759, 0.3245, 0.688], ["Pr", 0.5286, 0.773, 0.5443], ["Hf", 0.024, 0.7129, 0.7865], ["O", 0.1064, 0.5969, 0.6206], ["O", 0.3138, 0.8475, 0.8744], ["O", 0.191, 0.6573, 0.5134], ["O", 0.2396, 0.1817, 0.5208], ["Hf", 0.3439, 0.2819, 0.5601], ["Hf", 0.1857, 0.9131, 0.8371], ["Hf", 0.4801, 0.5716, 0.6315], ["O", 0.0959, 0.0561, 0.6421], ["O", 0.9019, 0.8778, 0.9714], ["Hf", 0.4804, 0.2389, 0.8309], ["O", 0.6283, 0.3198, 0.7974], ["Pr", 0.3251, 0.6911, 0.9258], ["Pr", 0.1964, 0.3899, 0.7112], ["Hf", 0.7348, 0.1044, 0.7049], ["N", 0.4266, 0.4395, 0.5877], ["Hf", 0.6814, 0.1862, 0.9173], ["O", 0.3838, 0.6513, 0.8047], ["Hf", 0.3135, 0.5386, 0.5402], ["Hf", 0.4353, 0.176, 0.6616], ["Hf", 0.7809, 0.2327, 0.818], ["O", 0.4146, 0.2254, 0.8911], ["Pr", 0.6654, 0.7357, 0.717], ["N", 0.7483, 0.088, 0.7716], ["O", 0.3431, 0.3918, 0.4927], ["O", 0.8261, 0.2491, 0.6772], ["O", 0.8525, 0.7423, 0.8988], ["O", 0.5939, 0.2168, 0.6947], ["Hf", 0.4775, 0.9017, 0.6644], ["O", 0.8457, 0.0592, 0.6073], ["O", 0.1198, 0.1988, 0.7152], ["O", 0.0604, 0.7905, 0.8456], ["O", 0.9888, 0.2655, 0.5954], ["Hf", 0.2354, 0.7307, 0.6287], ["O", 0.3349, 0.609, 0.6698], ["O", 0.8864, 0.7646, 0.5803], ["O", 0.8453, 0.3805, 0.9766], ["O", 0.045, 0.3835, 0.6608], ["Hf", 0.8695, 0.9208, 0.9018], ["O", 0.9352, 0.5944, 0.8239], ["O", 0.6288, 0.8526, 0.7781], ["Pr", 0.1875, 0.0191, 0.5747], ["Pr", 0.1796, 0.9766, 0.7112], ["Hf", 0.0012, 0.1899, 0.6658], ["O", 0.088, 0.7123, 0.9475], ["O", 0.0243, 0.2093, 0.9543], ["O", 0.5973, 0.4904, 0.673], ["O", 0.8535, 0.9501, 0.8323], ["O", 0.624, 0.5704, 0.7729], ["Hf", 0.0425, 0.7507, 0.54], ["Hf", 0.7562, 0.4038, 0.6583], ["O", 0.1814, 0.7711, 0.6903], ["Hf", 0.4444, 0.3975, 0.9158], ["O", 0.2377, 0.078, 0.8577], ["Hf", 0.7916, 0.8935, 0.6195], ["O", 0.3625, 0.6688, 0.5833], ["O", 0.3824, 0.0416, 0.6959], ["N", 0.5137, 0.2444, 0.5439], ["Hf", 0.5921, 0.4063, 0.5565], ["O", 0.5403, 0.7462, 0.6417], ["O", 0.0358, 0.9895, 0.8919], ["O", 0.1258, 0.8897, 0.5152], ["O", 0.1158, 0.8204, 0.5939], ["O", 0.3809, 0.8294, 0.4854], ["Pr", 0.4233, 0.0131, 0.909], ["N", 0.4456, 0.801, 0.725], ["O", 0.7343, 0.137, 0.5223], ["O", 0.9611, 0.1761, 0.8064], ["O", 0.9597, 0.548, 0.5405], ["O", 0.8119, 0.4839, 0.7169], ["O", 0.9201, 0.8289, 0.4927], ["O", 0.345, 0.2115, 0.7898], ["O", 0.7115, 0.7147, 0.5193], ["O", 0.3413, 0.5053, 0.7473], ["Hf", 0.5919, 0.089, 0.5607], ["O", 0.4842, 0.5567, 0.5124], ["O", 0.125, 0.0327, 0.7857], ["Hf", 0.5384, 0.5631, 0.8346], ["O", 0.6927, 0.3329, 0.602], ["O", 0.0059, 0.8651, 0.7541], ["O", 0.371, 0.8779, 0.9785], ["N", 0.6167, 0.3534, 0.9249], ["O", 0.8151, 0.757, 0.6635], ["O", 0.6629, 0.906, 0.5791], ["O", 0.7109, 0.5471, 0.8574], ["Hf", 0.6692, 0.9732, 0.8249], ["O", 0.3319, 0.8849, 0.6273], ["Hf", 0.931, 0.0222, 0.7763], ["O", 0.5547, 0.1275, 0.9616], ["Hf", 0.7793, 0.4423, 0.9118], ["O", 0.1182, 0.2697, 0.8672], ["O", 0.1946, 0.4165, 0.5639], ["O", 0.7933, 0.0543, 0.9405], ["Pr", 0.5194, 0.3938, 0.7357], ["N", 0.9542, 0.4841, 0.9021], ["O", 0.6264, 0.5813, 0.5888], ["Hf", 0.4535, 0.8244, 0.798], ["O", 0.8651, 0.6799, 0.7531], ["O", 0.6769, 0.9476, 0.6775], ["O", 0.6873, 0.894, 0.8874], ["O", 0.9972, 0.0665, 0.5251], ["O", 0.7239, 0.5817, 0.9505], ["O", 0.48, 0.9806, 0.8273], ["O", 0.5441, 0.7666, 0.9464], ["Hf", 0.7993, 0.5333, 0.7841], ["Hf", 0.2745, 0.5004, 0.8131], ["Hf", 0.8894, 0.1674, 0.5551], ["Hf", 0.1732, 0.1939, 0.8082], ["O", 0.1553, 0.3732, 0.7911], ["O", 0.2959, 0.499, 0.9404], ["O", 0.8182, 0.2748, 0.8829], ["O", 0.5023, 0.988, 0.5218], ["Pr", 0.9617, 0.6355, 0.6815], ["O", 0.8882, 0.3049, 0.5038], ["O", 0.4981, 0.5722, 0.9013], ["O", 0.7454, 0.4779, 0.5241], ["O", 0.1321, 0.6106, 0.751], ["O", 0.2492, 0.065, 0.9504], ["Hf", 0.664, 0.7111, 0.9038], ["O", 0.9163, 0.0607, 0.7076], ["O", 0.2625, 0.8383, 0.782], ["O", 0.525, 0.058, 0.6227], ["O", 0.3138, 0.1798, 0.6111], ["N", 0.6369, 0.1392, 0.8551], ["O", 0.5576, 0.7377, 0.8477], ["O", 0.8744, 0.3854, 0.8055], ["Hf", 0.7889, 0.6143, 0.5665], ["Hf", 0.0127, 0.6478, 0.8916], ["Hf", 0.3045, 0.6841, 0.7322], ["O", 0.4019, 0.3397, 0.9799], ["Hf", 0.024, 0.4172, 0.8475], ["Hf", 0.0415, 0.4426, 0.5967], ["N", 0.4226, 0.4178, 0.8396]]}, "structure_after_r2scan": {"lattice_angstrom": [[11.347, 0.0, 0.0], [0.0, 11.347, 0.0], [0.0, 0.0, 30.233]], "sites_fractional": [["Al", 0.9953, 0.9684, 0.4834], ["Ga", 0.2379, 0.2644, 0.4648], ["Al", 0.8649, 0.4832, 0.4984], ["Ga", 0.2416, 0.7635, 0.4647], ["Al", 0.4573, 0.9726, 0.4682], ["Ga", 0.7636, 0.2478, 0.4623], ["Al", 0.447, 0.4834, 0.4646], ["Ga", 0.7673, 0.7753, 0.4679], ["As", 0.1, 0.3861, 0.4265], ["As", 0.3668, 0.1264, 0.4235], ["As", 0.1124, 0.8806, 0.4196], ["As", 0.3581, 0.6248, 0.4169], ["As", 0.6134, 0.3738, 0.427], ["As", 0.8847, 0.109, 0.4236], ["As", 0.6202, 0.8813, 0.4234], ["As", 0.8652, 0.6123, 0.4294], ["Al", 0.0011, 0.2483, 0.3771], ["Ga", 0.2465, 0.9991, 0.3743], ["Al", 0.9952, 0.7411, 0.377], ["Ga", 0.2348, 0.487, 0.375], ["Al", 0.4973, 0.2455, 0.3759], ["Ga", 0.7496, 0.0013, 0.3753], ["Al", 0.5002, 0.7484, 0.3757], ["Ga", 0.7438, 0.4986, 0.3769], ["As", 0.1246, 0.125, 0.3284], ["As", 0.3754, 0.375, 0.3284], ["As", 0.1246, 0.625, 0.3284], ["As", 0.3754, 0.875, 0.3284], ["As", 0.6246, 0.125, 0.3284], ["As", 0.8754, 0.375, 0.3284], ["As", 0.6246, 0.625, 0.3284], ["As", 0.8754, 0.875, 0.3284], ["Al", 0.0, 0.0, 0.2815], ["Ga", 0.25, 0.25, 0.2815], ["Al", 0.0, 0.5, 0.2815], ["Ga", 0.25, 0.75, 0.2815], ["Al", 0.5, 0.0, 0.2815], ["Ga", 0.75, 0.25, 0.2815], ["Al", 0.5, 0.5, 0.2815], ["Ga", 0.75, 0.75, 0.2815], ["As", 0.1246, 0.375, 0.2346], ["As", 0.3754, 0.125, 0.2346], ["As", 0.1246, 0.875, 0.2346], ["As", 0.3754, 0.625, 0.2346], ["As", 0.6246, 0.375, 0.2346], ["As", 0.8754, 0.125, 0.2346], ["As", 0.6246, 0.875, 0.2346], ["As", 0.8754, 0.625, 0.2346], ["Al", 0.0, 0.25, 0.1877], ["Ga", 0.25, 0.0, 0.1877], ["Al", 0.0, 0.75, 0.1877], ["Ga", 0.25, 0.5, 0.1877], ["Al", 0.5, 0.25, 0.1877], ["Ga", 0.75, 0.0, 0.1877], ["Al", 0.5, 0.75, 0.1877], ["Ga", 0.75, 0.5, 0.1877], ["As", 0.1246, 0.125, 0.1407], ["As", 0.3754, 0.375, 0.1407], ["As", 0.1246, 0.625, 0.1407], ["As", 0.3754, 0.875, 0.1407], ["As", 0.6246, 0.125, 0.1407], ["As", 0.8754, 0.375, 0.1407], ["As", 0.6246, 0.625, 0.1407], ["As", 0.8754, 0.875, 0.1407], ["Al", 0.0013, 0.0025, 0.0936], ["Ga", 0.2468, 0.2504, 0.0934], ["Al", 0.0045, 0.5028, 0.0923], ["Ga", 0.2524, 0.7464, 0.0919], ["Al", 0.5068, 0.9973, 0.0943], ["Ga", 0.7482, 0.2509, 0.0948], ["Al", 0.5001, 0.5013, 0.0925], ["Ga", 0.7525, 0.7504, 0.0923], ["As", 0.1254, 0.3766, 0.0427], ["As", 0.3794, 0.1231, 0.0514], ["As", 0.1243, 0.8764, 0.046], ["As", 0.3852, 0.6304, 0.0412], ["As", 0.6234, 0.3715, 0.0472], ["As", 0.8858, 0.1401, 0.048], ["As", 0.6402, 0.8873, 0.0431], ["As", 0.8913, 0.639, 0.0448], ["Al", 0.9628, 0.2924, 0.9957], ["Ga", 0.266, 0.9923, 0.0047], ["Al", 0.0044, 0.774, 0.9906], ["Ga", 0.289, 0.4606, 0.9997], ["Al", 0.5027, 0.2341, 0.0], ["Ga", 0.802, 0.9944, 0.9991], ["Al", 0.4852, 0.7988, 0.9983], ["Ga", 0.7585, 0.505, 0.0086], ["N", 0.1477, 0.5642, 0.858], ["O", 0.84, 0.5301, 0.6225], ["Hf", 0.1245, 0.1426, 0.9112], ["O", 0.3529, 0.3413, 0.691], ["Pr", 0.4993, 0.7819, 0.542], ["Hf", 0.0151, 0.7358, 0.782], ["O", 0.0849, 0.6269, 0.6142], ["O", 0.3072, 0.857, 0.8676], ["O", 0.177, 0.6743, 0.5166], ["O", 0.2271, 0.1904, 0.5203], ["Hf", 0.3271, 0.2932, 0.5605], ["Hf", 0.164, 0.924, 0.8383], ["Hf", 0.4524, 0.581, 0.6352], ["O", 0.0641, 0.0868, 0.6383], ["O", 0.9036, 0.8815, 0.9719], ["Hf", 0.4722, 0.2294, 0.8316], ["O", 0.6132, 0.3175, 0.7966], ["Pr", 0.3294, 0.6855, 0.9168], ["Pr", 0.1769, 0.4225, 0.7133], ["Hf", 0.7164, 0.1262, 0.7066], ["N", 0.4056, 0.4496, 0.5892], ["Hf", 0.6828, 0.1886, 0.9186], ["O", 0.3767, 0.6476, 0.8313], ["Hf", 0.2942, 0.5475, 0.5401], ["Hf", 0.4151, 0.1951, 0.6636], ["Hf", 0.7699, 0.2448, 0.8183], ["O", 0.4097, 0.2226, 0.893], ["Pr", 0.6275, 0.7488, 0.7227], ["N", 0.7373, 0.0972, 0.7725], ["O", 0.329, 0.4039, 0.4928], ["O", 0.8047, 0.2722, 0.6774], ["O", 0.8508, 0.7491, 0.9013], ["O", 0.5709, 0.2341, 0.6991], ["Hf", 0.4713, 0.9304, 0.6461], ["O", 0.7761, 0.0782, 0.5931], ["O", 0.1055, 0.2238, 0.7139], ["O", 0.0342, 0.8035, 0.8459], ["O", 0.9558, 0.2909, 0.5957], ["Hf", 0.2235, 0.7505, 0.6256], ["O", 0.2968, 0.6114, 0.6691], ["O", 0.8613, 0.786, 0.5834], ["O", 0.8473, 0.385, 0.9783], ["O", 0.031, 0.4121, 0.6596], ["Hf", 0.8714, 0.9264, 0.9017], ["O", 0.9414, 0.5993, 0.8187], ["O", 0.6188, 0.8597, 0.7851], ["Pr", 0.1705, 0.036, 0.5734], ["Pr", 0.1461, 0.0062, 0.7061], ["Hf", 0.9828, 0.2241, 0.6659], ["O", 0.0878, 0.7168, 0.9463], ["O", 0.0247, 0.2155, 0.9536], ["O", 0.5717, 0.504, 0.6777], ["O", 0.8514, 0.9691, 0.8334], ["O", 0.6128, 0.5738, 0.7764], ["Hf", 0.0236, 0.7656, 0.5448], ["Hf", 0.7301, 0.4246, 0.6591], ["O", 0.2041, 0.8191, 0.6852], ["Hf", 0.4445, 0.3931, 0.9184], ["O", 0.2311, 0.0887, 0.8547], ["Hf", 0.7604, 0.9084, 0.6217], ["O", 0.3489, 0.6751, 0.5839], ["O", 0.366, 0.0407, 0.6869], ["N", 0.4978, 0.2613, 0.5429], ["Hf", 0.5698, 0.4234, 0.5569], ["O", 0.4933, 0.7561, 0.6562], ["O", 0.0412, 0.9975, 0.8907], ["O", 0.1099, 0.9008, 0.517], ["O", 0.0958, 0.8466, 0.5977], ["O", 0.3694, 0.852, 0.486], ["Pr", 0.4202, 0.0158, 0.9115], ["N", 0.4263, 0.7777, 0.7476], ["O", 0.7202, 0.1714, 0.5157], ["O", 0.9553, 0.1905, 0.8039], ["O", 0.9379, 0.5723, 0.541], ["O", 0.7996, 0.5056, 0.7157], ["O", 0.9055, 0.8407, 0.4953], ["O", 0.3371, 0.2254, 0.7877], ["O", 0.6904, 0.7361, 0.5207], ["O", 0.3187, 0.5339, 0.7555], ["Hf", 0.5923, 0.1167, 0.5588], ["O", 0.4696, 0.5667, 0.5138], ["O", 0.1176, 0.0395, 0.7839], ["Hf", 0.5392, 0.5587, 0.8406], ["O", 0.6671, 0.3525, 0.6036], ["O", 0.9856, 0.8858, 0.7465], ["O", 0.3646, 0.8804, 0.977], ["N", 0.6166, 0.3527, 0.9291], ["O", 0.7775, 0.7782, 0.6654], ["O", 0.6061, 0.8918, 0.596], ["O", 0.713, 0.5547, 0.8617], ["Hf", 0.6662, 0.9814, 0.8277], ["O", 0.3337, 0.9006, 0.6063], ["Hf", 0.9169, 0.038, 0.7747], ["O", 0.5542, 0.1259, 0.9622], ["Hf", 0.7782, 0.447, 0.915], ["O", 0.1134, 0.2805, 0.8655], ["O", 0.174, 0.4287, 0.5638], ["O", 0.8006, 0.0613, 0.9411], ["Pr", 0.4952, 0.4062, 0.7415], ["N", 0.9474, 0.4926, 0.9005], ["O", 0.6011, 0.6047, 0.5928], ["Hf", 0.4456, 0.8207, 0.8119], ["O", 0.8445, 0.7035, 0.7542], ["O", 0.656, 0.9758, 0.6781], ["O", 0.6894, 0.9024, 0.8898], ["O", 0.9828, 0.0805, 0.5267], ["O", 0.723, 0.5859, 0.9541], ["O", 0.4749, 0.9949, 0.8318], ["O", 0.5369, 0.771, 0.9454], ["Hf", 0.7926, 0.5513, 0.7832], ["Hf", 0.275, 0.4992, 0.8202], ["Hf", 0.8724, 0.1896, 0.5513], ["Hf", 0.1639, 0.2047, 0.8062], ["O", 0.1448, 0.3871, 0.791], ["O", 0.2945, 0.4971, 0.94], ["O", 0.8148, 0.2837, 0.8825], ["O", 0.5187, 0.9981, 0.5207], ["Pr", 0.928, 0.6517, 0.6813], ["O", 0.8798, 0.3289, 0.5017], ["O", 0.5021, 0.5657, 0.9064], ["O", 0.726, 0.4968, 0.5266], ["O", 0.0877, 0.6287, 0.7348], ["O", 0.2466, 0.0715, 0.9502], ["Hf", 0.6689, 0.7153, 0.9072], ["O", 0.901, 0.0879, 0.7061], ["O", 0.1956, 0.806, 0.7837], ["O", 0.5152, 0.0977, 0.6198], ["O", 0.2957, 0.1943, 0.6121], ["N", 0.6343, 0.1472, 0.857], ["O", 0.5646, 0.7373, 0.8528], ["O", 0.8584, 0.3968, 0.8029], ["Hf", 0.7622, 0.6349, 0.5685], ["Hf", 0.0117, 0.6547, 0.8905], ["Hf", 0.2752, 0.7054, 0.7325], ["O", 0.3996, 0.3392, 0.9823], ["Hf", 0.0123, 0.4259, 0.8451], ["Hf", 0.0214, 0.4659, 0.5955], ["N", 0.4255, 0.4116, 0.8422]]}, "definitions": "The barrier for holes is the channel's valence edge less the insulator's, and that for electrons is the insulator's conduction edge less the channel's. By our own rule, the glass's valence edge passes over one filled level for every 20 anions, which in oxides usually puts it 0.2 to 0.7 eV under the highest, and with nitrogen can put it further. Its conduction edge passes over up to as many empty levels that are spread over fewer than ten atoms.", "run_times": ["r²SCAN and HSE06 on the channel's crystal in our DFT code (8 atoms): 41 s on 16 vCPUs (AMD EPYC).", "melt, quench and vibrations of the glass with PET-MAD, 6 runs (98 atoms): 1,016 to 1,277 s each on 4 vCPUs (Intel Xeon).", "r²SCAN relaxation of the glass in our DFT code, 6 runs (98 atoms): 283 to 910 s each on 16 vCPUs (AMD EPYC, Intel Xeon).", "levels of the glass in our DFT code, once with HSE06 and twice with dielectric-dependent PBE0, 6 runs (98 atoms): 601 to 1,090 s each on 16 vCPUs (Intel Xeon).", "melt and quench of the insulator on the channel with PET-MAD, 10 runs (226 atoms): 621 to 1,468 s each on 16 vCPUs (AMD EPYC, Intel Xeon).", "r²SCAN relaxation of the stack in our DFT code, 10 runs (226 atoms): 269 to 1,190 s each on 16 vCPUs (AMD EPYC, Intel Xeon)."]}